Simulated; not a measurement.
{"formula": "CaGa2O(BO3)2", "space_group": "R32", "property": "piezoelectric response", "method": {"name": "r²SCAN, from the Berry phases and stresses of strained cells, the Born charges and the vibrations at Γ, at 0 K", "program": "dft", "known_error": "In our tests of r²SCAN on three crystals like wurtzite, d₃₃ was 2 to 20% from the measured one, and a soft crystal's coefficients, or those whose electrons' and atoms' parts largely cancel, can be much further off."}, "notes": ["The remaining notes are on the crystal's structure and ground state.", "The gap in r²SCAN is typically 20 to 30% too narrow, by our tests."], "values": {"largest_longitudinal_e_C_per_m2": null, "largest_longitudinal_d_pC_per_N": null, "largest_shear_d_pC_per_N": null, "size_of_hydrostatic_d_pC_per_N": null, "largest_longitudinal_g_mV_m_per_N": null, "largest_thickness_coupling_k2_percent": null, "largest_shear_thickness_coupling_k2_percent": null, "largest_clamped_film_e31f_C_per_m2": null, "largest_harvesting_figure_GPa": null, "e_C_per_m2": null, "d_pC_per_N": null}, "structure": {"cell": {"a": 4.85, "c": 24.282}, "sites": [["Ca", "3a", 0, 0, 0], ["Ga", "6c", 0, 0, 0.4282], ["B", "6c", 0, 0, 0.2688], ["O", "3b", 0, 0, 0.5], ["O", "18f", 0.0198, 0.2923, 0.2708]], "relaxed_in": "r²SCAN", "starting_structure": "a calculated one, made by putting other elements into a structure from the Materials Project or the Crystallography Open Database and relaxing it with the learned potential PET-OMat"}, "ground_state": {"method": "r²SCAN", "program": "dft", "energy_above_hull_meV_per_atom": 47, "magnetic_order": "none"}, "notes_on_the_results": {"notes": ["No reliable coefficients were found. A vibration at Γ is imaginary, at 57i cm⁻¹, so in r²SCAN the crystal would distort, unless zero-point motion or heat holds it. The response to a strain is given only at a minimum. That vibration's kinetic energy is 89% O. Moving the atoms along the vibration at 57i cm⁻¹ would lower the space group to C2, or further, depending on how its components are combined."]}, "run_times": {"this_property": ["r²SCAN DFPT Γ-point phonons, permittivity and Born charges with their ground state (12 atoms, 64 k-points, further k-points of its own for the field's response): 30 s on 16 vCPUs (Intel Xeon)."]}}